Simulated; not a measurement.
{"formula": "CsDyZnS3", "space_group": "Cmcm", "property": "relaxed structure and formation energy", "method": {"name": "r²SCAN+rVV10", "program": "our DFT code"}, "notes": ["A learned potential took the relaxation's first steps, and DFT finished it. No distortion of lower symmetry was looked for, except any that an order of spins or orbitals brings, so the crystal may be unstable against one.", "The hull is built from a list of measured and predicted phases of these elements, in the same method. Most of those were relaxed by a learned potential and then loosely by DFT, which in a few left the potential's cell as it was.", "A label such as S1 counts that element's sites, in the structure's order.", "The formation energy is relative to bcc Cs, hcp Dy (taken without spin, though weak 5d moments would lower that metal by about 20 meV per atom in r²SCAN with 4f frozen), hcp Zn and orthorhombic S₈.", "Our list of phases has no other structure of this formula, so none was compared.", "Dy is calculated as trivalent, with its 4f electrons held in the core, so their moment and levels are left out. Its PAW file is pslibrary's, regenerated with an added f projector that was set by agreement with VASP.", "Holding 4f in the core leaves false steps in formation energy from one lanthanide to the next. The energy above the hull mostly cancels these steps. A frozen 4f shell overstates the lanthanides' contraction. In our r²SCAN tests against measured cells, insulators' volumes were typically 2% too large with Pr or Nd and 1 to 2% too small with Dy to Tm, against 0.5% too large with Y, La or Lu.", "The gap in r²SCAN+rVV10 is usually too narrow, but the 4f levels that are left out, above all Pr's and Tb's, can really lie inside a wide gap, and make the real one narrower still."], "structure": {"cell": {"a": 3.981, "b": 15.272, "c": 10.502}, "sites": [["Cs", "4c", 0, 0.2611, 0.25], ["Dy", "4a", 0, 0, 0], ["Zn", "4c", 0, 0.5413, 0.25], ["S", "4c", 0, 0.9498, 0.25], ["S", "8f", 0, 0.384, 0.56]], "relaxed_in": "r²SCAN+rVV10", "before_relaxation": {"source": "a calculated one, made by putting other elements into a structure from the Materials Project or the Crystallography Open Database and relaxing it with the learned potential PET-OMat", "space_group": "Cmcm", "cell": {"a": 4.048, "b": 15.595, "c": 10.607}, "sites": [["Cs", "4c", 0, 0.2585, 0.25], ["Dy", "4a", 0, 0, 0], ["Zn", "4c", 0, 0.5375, 0.25], ["S", "4c", 0, 0.948, 0.25], ["S", "8f", 0, 0.3874, 0.5614]]}}, "values": {"formation_energy_eV_per_atom": -1.796, "energy_above_hull_meV_per_atom": 0, "band_gap_eV": 2.98, "gap_is_direct": false, "least_direct_gap_eV": 3.06, "density_g_per_cm3": 4.75, "volume_Å3_per_atom": 26.6, "magnetic_order_without_4f_moments": "none", "dimensions_of_bonding": 3, "is_polar": false, "nearest_neighbours_Å": {"Zn–S": 2.3, "Dy–S": 2.74, "Cs–S": 3.5}, "neighbours": {"Cs": "8 S (2 at 3.50, 4 at 3.59 and 2 at 3.76 Å)", "Dy": "6 S at 2.74 Å [DyS₆ octahedron, angles 87 to 93°]", "Zn": "4 S (2 at 2.30 and 2 at 2.43 Å) [ZnS₄ tetrahedron, angles 107 to 120°]", "S1": "2 Zn at 2.43 Å (110° apart), 2 Dy at 2.74 Å and 2 Cs at 3.50 Å", "S2": "1 Zn at 2.30 Å, 2 Dy at 2.74 Å and 3 Cs (2 at 3.59 and 1 at 3.76 Å)"}, "shortest_distances_of_other_pairs_Å": {"Dy–Zn": 3.35, "Cs–Zn": 3.9, "Cs–Cs": 3.98, "Dy–Dy": 3.98, "Zn–Zn": 3.98}, "lowest_mixture_of_other_formulas": [{"formula": "CsDyS2", "space_group": "P6_3/mmc", "share_of_atoms": 0.667, "formation_energy_eV_per_atom": -2.181, "structure_is_from": "the Materials Project"}, {"formula": "ZnS", "space_group": "F-43m", "share_of_atoms": 0.333, "formation_energy_eV_per_atom": -0.973, "structure_is_from": "the Materials Project"}], "energy_above_that_mixture_meV_per_atom": -18}, "measured": ["Measured: band gap 3.84 eV."], "notes_on_the_results": {"notes": ["Through its 6 S, Dy shares edges with 2 Dy and 4 Zn, and corners with 2 Dy (Dy–S–Dy 147°). Through its 4 S, Zn shares edges with 4 Dy, and corners with 2 Zn (Zn–S–Zn 110°). That count leaves out Cs.", "The relaxed crystal is itself among the listed phases, one from OQMD.", "No moments survive from a start with parallel spins.", "The band gap is indirect, from Γ to the zone-boundary point k = (0, 1, 0). The least direct gap lies at the zone-boundary point k = (0, 1, 0). Here k is in the reciprocal axes of the conventional cell."], "on_the_method": {"known_error": "On compounds with a large volume per atom in our tests, it missed measured formation enthalpies by 0.06 eV per atom and volumes by 1.7% on average. Its competing phases and elements may have used any of our builds. Put on one zero, their energies agreed within 0.13 meV per atom in nine of ten, but about one magnetic run in fifty ended in another state."}}, "run_times": {"relaxation_and_ground_state": ["The learned potential PET-OMat, first guess at the structure, which DFT may not use (12 atoms): 7 s on 4 vCPUs (Intel Xeon).", "Our DFT code, r²SCAN+rVV10 single point, 2 runs (12 atoms): 17 s (120 k-points) and 30 s (48 k-points, spin-polarised) on 4 vCPUs (Intel Xeon).", "Our DFT code, r²SCAN+rVV10 relaxation (12 atoms, 48 k-points, 5 steps): 8 s on 16 vCPUs (AMD EPYC).", "Our DFT code, r²SCAN+rVV10 single point with band energies (12 atoms, 48 k-points, bands at 66 k-points): 11 s on 16 vCPUs (Intel Xeon).", "Our DFT code, r²SCAN+rVV10 single point with band energies (12 atoms, 48 k-points, bands at 17 k-points): 21 s on 4 vCPUs (Intel Xeon).", "Together these used 10 vCPU-minutes."]}}